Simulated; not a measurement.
{"formula": "Zn2TeSe", "space_group": "P-4m2", "property": "core-level binding energy in X-ray photoemission", "of": {"line": "Zn 2p3/2"}, "method": {"name": "HSE06 without the valence electrons' spin–orbit coupling, with a core electron taken out of one atom in a supercell of 32 atoms, and the valence electrons relaxed (ΔSCF)", "program": "dft", "known_error": "In our tests without moments, this calculation in HSE06 put 15 measured lines of elements past Ti too low by 0.4 to 2.8 eV, so only differences between one element's crystals should be set against measurements."}, "notes": ["The hole leaves the supercell charged. The DFT code adds 0.31 eV for its periodic images, with the electrons' permittivity of 7.2 that it gives in r²SCAN.", "Counted from the valence band's top, an energy tells as much of that top as of the atom's charge, and a spectrum that is counted from the Fermi level would lie higher.", "If the valence band's top is mainly of the p states of Te, spin–orbit coupling would raise it, and the energy with it, by tenths of an eV.", "The energies are the calculation's own, with no measured line to set their scale. In the supercell, the DFT code's search for a lower state of the electrons was off. Satellites, vibrations and surfaces are left out.", "The remaining notes are on the crystal's structure and ground state.", "The gap in r²SCAN+rVV10 is typically 20 to 30% too narrow, by our tests.", "With spin–orbit coupling a gap in r²SCAN+rVV10 is usually too narrow, so it needn't be nearer the real one than the gap without."], "caution": "The crystal's structure or ground state is in some doubt; see the notes after the results.", "values": {"binding_energy_from_the_valence_band_top_eV": 1018.62, "counted_from": "the valence band's top"}, "structure": {"cell": {"a": 4.152, "c": 5.847}, "sites": [["Zn", "2g", 0, 0.5, 0.2686], ["Te", "1a", 0, 0, 0], ["Se", "1c", 0.5, 0.5, 0.5]], "relaxed_in": "r²SCAN+rVV10", "starting_structure": "an ordered model of a disordered alloy, made by putting other elements into a structure from the Materials Project or the Crystallography Open Database and relaxing it with the learned potential PET-OMat"}, "ground_state": {"method": "r²SCAN+rVV10", "program": "dft", "energy_above_hull_meV_per_atom": 25, "magnetic_order": "none"}, "notes_on_the_results": {"notes": ["The same calculation in plain r²SCAN gives 1024.20 eV. Part of that difference is the core's own, and alike in all of the element's crystals.", "The remaining notes are on the crystal's structure and ground state.", "Another structure of this formula, one from Alexandria in space group I-42d, lies 11 meV per atom below the crystal."]}, "run_times": {"this_property": ["HSE06 single point (4 atoms, 64 k-points): 9 s on 16 vCPUs (AMD EPYC).", "r²SCAN DFPT permittivity and Born charges with their ground state (4 atoms, 245 k-points, 968-point k-mesh for the density and further k-points of its own for the field's response): 49 s on 4 vCPUs (AMD EPYC).", "pydefect, image-charge correction: 2 s on 4 vCPUs (AMD EPYC).", "HSE06 ΔSCF core-level binding energy from a ground state and a spin-polarised core-hole run (32 atoms, 2×2×2 k-mesh): 5.7 min on 32 vCPUs (AMD EPYC).", "r²SCAN+rVV10 single point (4 atoms, 64 k-points): 5 s on 4 vCPUs (AMD EPYC).", "r²SCAN single point (4 atoms, 64 k-points): 7 s on 4 vCPUs (AMD EPYC).", "r²SCAN ΔSCF core-level binding energy from a ground state and a spin-polarised core-hole run (32 atoms, 2×2×2 k-mesh): 44 s on 16 vCPUs (AMD EPYC).", "Together these used 3.3 vCPU-hours."]}}